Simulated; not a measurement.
{"formula": "Y2O3", "space_group": "Ia-3", "property": "point defect", "of": {"defect": "Ba on Y's site", "site": ["Y", "8a", 0, 0, 0]}, "method": {"name": "DD-RSH-CAM supercell at one k-point, with the atoms relaxed from where r²SCAN left them after a search in PBEsol, and corrected for its size, with r²SCAN's changes of energy in a larger supercell of 160 atoms", "program": "VASP 6.6.1, with our DFT code for the band gap and the permittivities, and pydefect 0.10.1 for the correction", "known_error": "Four deep acceptors' levels were 0.4 to 1.2 eV deeper than measured; those tests had no larger supercell and no relaxation in the hybrid. This method failed a later check on impurities of many sorts, though it would have passed without the cases in Ge. It missed 6 of 24 measured levels, and we allowed at most a fifth. With each missed one put at a band edge, it was off by 19% of the gap on average, and a guess of mid-gap by 28%. That leaves out 82 more, which it hadn't settled or hadn't been run for. Of the 17 in hosts other than Ge it missed 3, and was off by 14%, against that guess's 25%."}, "notes": ["This Ba has no valence electron left to give once the defect's charge is −1, so at +1 the further holes are on the host's atoms. Only the nearest neighbours are listed, so longer bonds may be left out. An element's sites are numbered in the order in which the structure lists them.", "The remaining notes are on the crystal's structure and ground state.", "The gap in r²SCAN is typically 20 to 30% too narrow, by our tests."], "caution": "Some of these results are doubtful; see the notes after them.", "structure": {"cell": {"a": 10.61}, "sites": [["Y", "8a", 0, 0, 0], ["Y", "24d", 0.2826, 0, 0.25], ["O", "48e", 0.0983, 0.1408, 0.6299]], "relaxed_in": "r²SCAN", "starting_structure": "a measured one from the Crystallography Open Database"}, "values": {"host_band_gap_eV": 7.05, "stable_charges": [1, 0, -1], "further_charges_may_be_stable": true, "transition_levels": [{"charges": "+1/0", "above_valence_band_eV": 1.1, "below_conduction_band_eV": 5.96}, {"charges": "0/-1", "above_valence_band_eV": 2.01, "below_conduction_band_eV": 5.05}], "capture_of_a_carrier": {"charge_before": 0, "captures": "electron", "zero_phonon_line_eV": 5.05, "relaxation_energy_eV": 1.36, "mean_phonon_energy_meV": 47, "huang_rhys_factor": 28.6, "classical_barrier_to_nonradiative_capture_eV": 2.51, "emission_peak_if_radiative_eV": 3.69, "emission_width_at_300_K_eV": 0.7}}, "ground_state": {"method": "r²SCAN", "program": "our DFT code", "energy_above_hull_meV_per_atom": 0, "magnetic_order": "none"}, "notes_on_the_results": {"notes": ["Charges from +1 to −1 were calculated, in a supercell of 80 atoms whose images lie 10.6 Å apart. There, at one mean-value k-point, away from Γ, VASP relaxed 50 defect structures with PBEsol, and then, with r²SCAN, the best at each charge that the defect held. A relaxation stops, often at its first step in the second functional, once it is predicted to gain under 4 meV more in the first or 8 meV in the second, and that gain is counted. One that runs out of steps may have up to 50 meV left. The size correction (after Kumagai and Oba) uses a static permittivity of 12.8. Each of two sites of Y had its own search through the charges. The numbers here are for the site Y1, on which the defect costs least in r²SCAN, to within 0.05 eV, at a charge of 0.", "VASP then relaxed the perfect cell and four of the defect's structures in DD-RSH-CAM, on the same lattice. The perfect cell's atoms moved by up to 0.02 Å, which gained 0.07 eV, and the defect's structures were given the same moves beforehand. The valence-band top is the perfect cell's highest level, moved by r²SCAN's step from its k-point to the true top, and the gap of 7.1 eV is DD-RSH-CAM's by our DFT code. DD-RSH-CAM's share of exact exchange falls from 100% at short range to 27% at long range, which is the inverse of the crystal's electronic permittivity, and is half way between at 0.3 Å.", "With r²SCAN, VASP also relaxed the states that are stable or nearly so in a larger supercell, of 160 atoms whose images lie 15.0 Å apart, and corrected them likewise. That changed their energies by +0.04 eV at 0 and −0.01 eV at −1. DD-RSH-CAM wasn't run in that cell, and its energies at those charges are given the same changes.", "As the Fermi level rises through the gap, the defect's charge goes from +1 to 0, then −1. (+1/0) lies 1.10 eV above the valence-band top and 5.96 eV below the conduction-band bottom. (0/−1) lies 2.01 eV above the valence-band top and 5.05 eV below the conduction-band bottom.", "Counting from the valence-band top, the study from r²SCAN's energies, in HSE06's gap of 5.7 eV, has (0/−1) at 1.14 eV. That puts (0/−1) 4.51 eV below HSE06's conduction-band bottom. That study's energy at a charge of 0 isn't plain r²SCAN's, whose self-interaction tends to spread a carrier. The trapped hole's energy is taken from its orbital, as calculated in the same structure without that carrier.", "At a charge of −1, it has 6 O at 2.58 Å, where Y had 6 O at 2.28 Å. At a charge of 0, with one unpaired electron and 80% of the atoms' spin on one O, it has 6 O at 2.51 to 2.65 Å, where Y had 6 O at 2.28 Å. At a charge of +1, it has 6 O at 2.48 to 2.71 Å, where Y had 6 O at 2.28 Å, and lies 0.6 Å off the site, and one O atom has moved 1.5 Å off its site, and two O have formed a bond of 1.47 Å.", "The defect's own relaxation in DD-RSH-CAM gained 0.09 eV at +1, 0.79 eV at 0 and 0.02 eV at −1. With self-interaction taken out, the study in r²SCAN traps a hole 1.14 eV from the valence-band top, at a charge of 0. Methods can differ by half an eV or more on such a carrier, even on one structure.", "At a charge of 0 the defect can capture an electron from the conduction-band bottom, which frees 5.05 eV. The atoms then move, by 3.0 amu^½ Å in mass-weighted distance, and give 1.36 eV to phonons, so the emission peaks at 3.69 eV. Of that relaxation, 0.33 eV is the correction for the cell's size, mostly for the ions' polarisation beyond it. The motion and its forces are only those within the cell. By the forces that set off that motion, the phonons' mean energy is 47 meV, and so the Huang–Rhys factor is 29. That makes the band 0.60 eV wide at half its height in the cold, and 0.70 eV at 300 K. The two states' parabolas cross 2.5 eV up, which is the classical barrier to capture without light. Any error in DD-RSH-CAM's gap passes into these energies. Stiff modes rule the phonons' mean energy, so the Huang–Rhys factor is a lower bound. This hybrid's light wasn't checked against measurement.", "The levels on the other site are only for information, and are from r²SCAN's energies in the first supercell, counted from HSE06's valence-band top. On Y2 it costs 0.21 eV more in mid-gap, and has (+2/0) unsettled at 0.22 eV; (0/−1) at 1.24 eV.", "No starting structure put a second hole into the first one's distortion, so a state with two may lie lower than any here, which would deepen its level or add one.", "In the study in r²SCAN, the last hole at a charge of +1 is bound hardly more deeply, if at all, than one that traps itself in the perfect crystal, which gains 0.51 eV with its self-interaction avoided. So it may belong or pass to the host, and that charge may not be stable. In our tests on nine oxides of Zn, Cd or main-group metals, DD-RSH-CAM's gap was always wider than the measured one, by 0.7 eV on average. So this gap may be too wide, and levels may lie nearer one edge or both than is given.", "The functionals r²SCAN, HSE06 and DD-RSH-CAM agree that this defect can turn negative (an acceptor level), but not on whether it can also turn positive (a donor level): in r²SCAN it is stable at a charge of 0 and −1; in HSE06 and DD-RSH-CAM at +1, 0 and −1. A level counts here however deep it is, and needn't dope the crystal. Further charges may be stable in each. Of the levels that can be compared, (0/−1) differs most: r²SCAN, HSE06 and DD-RSH-CAM put it 20%, 14% and 29% of the way up their gaps, and differ by 15% of the gap. These results aren't independent: each hybrid starts from r²SCAN's structures and spins and tries no other charge, and r²SCAN takes HSE06's band edges.", "Across a series of dopants on Y's site in this crystal, r²SCAN, HSE06 and DD-RSH-CAM mostly agree on the trend of the levels that all three give as values. Among 10 dopants, 11 pairs of those levels have the same charges and lie at least 5% of the gap apart in some functional, and all three put 9 of these pairs in the same order. That leaves out any level that one of them doesn't settle, on which they may agree less. On whether a dopant can turn positive, negative, both or neither anywhere in the gap, they agree for 6 of the 8 whose stable charges all three give.", "The remaining notes are on the crystal's structure and ground state.", "Only estimates put some other structures of this formula higher, so one may still be lower. They rest partly on a stored DFT result in ABINIT's r²SCAN, shifted by a fit to the scale of our DFT code's r²SCAN, and partly on structures that a learned potential relaxed, and DFT didn't."]}, "run_times": {"this_property": ["Our DFT code, r²SCAN DFPT permittivity and Born charges with their ground state (40 atoms, 3×3×3 k-mesh, further k-points of its own for the field's response): 73 s on 4 vCPUs (AMD EPYC 9R45).", "Our DFT code, RPA@r²SCAN dielectric matrix at one q-point with its ground state (40 atoms, 1 k-point, 2,492 empty bands, 100 eV screening cutoff): 53 s on 16 vCPUs (AMD EPYC).", "Our DFT code, DD-RSH-CAM single point (40 atoms, 2×2×2 k-mesh): 71 s on 16 vCPUs (AMD EPYC).", "Our DFT code, DD-RSH-CAM's screened stand-in single point with band energies (40 atoms, 2×2×2 k-mesh, bands at 2 k-points): 2.0 min on 16 vCPUs (AMD EPYC).", "Our DFT code, r²SCAN single point (40 atoms, 3×3×3 k-mesh): 11 s on 4 vCPUs (Intel Xeon 6975P-C).", "Our DFT code, HSE06 single point with band energies (40 atoms, 2×2×2 k-mesh, bands at 2 k-points): 1.7 min on 16 vCPUs (AMD EPYC).", "Our DFT code, r²SCAN single point with band energies (40 atoms, 32 k-points, bands at 4 k-points): 79 s on 4 vCPUs (AMD EPYC 7R43).", "Our DFT code, r²SCAN DFPT Γ-point phonons, permittivity and Born charges with their ground state (40 atoms, 3×3×3 k-mesh, further k-points of its own for the field's response): 6 s on one H100 GPU.", "pydefect, finite-size charge corrections, 67 runs: 2 to 6 s each on 4 vCPUs, summing to 2.6 min.", "Its runs, timed or not, include those on the perfect crystal, and the semilocal search for the defect's structures."]}}